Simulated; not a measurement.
{"conductor": "Ru (hcp)", "grain_boundary": "asymmetric 64° boundary (8 -9 1 12)/(3 2 -5 -18)", "guest": "O", "series": ["One O atom in each repeat of the asymmetric 64° boundary (8 -9 1 12)/(3 2 -5 -18) of Ru (hcp)"], "method_of_the_energies": "Plane-wave PAW DFT in our DFT code, at 0 K, without vibrations or spin–orbit coupling. The periodic cell has 288 atoms, and two boundaries about 16 Å apart, which an inversion makes alike. r²SCAN relaxed its atoms (to 0.015 eV/Å, on a coarser mesh, and without the program's test for saddles) and its third vector. The energies are single points on a mesh of 16 k-points in the whole zone, in a single layer along the normal, with a Gaussian smearing of 0.15 eV extrapolated to none, and with the search for lower electronic states on. Those in PBEsol and RPBE are on r²SCAN's structures, scaled evenly to each method's own bulk volume. The plane waves fade out smoothly around 540 eV in r²SCAN, 510 eV in PBEsol and 510 eV in RPBE. The segregation energy is the cost of moving the guest to the boundary from the perfect crystal, so a negative one favours the boundary. In the perfect crystal the guest has the lowest of 3 forms that r²SCAN relaxed, in holes that a learned potential proposed or in an atom's place. That cell is fixed, and has 144 sites and 66 k-points. Any of the host's atoms that are gained or lost count at the bulk's energy. The clean boundary has the same cutoffs and k-points.", "method_of_the_resistance": "Landauer transmission at zero bias between two semi-infinite perfect crystals, from plane-wave PAW DFT in our DFT code, in r²SCAN, PBEsol and LAK (the meta-GGA of Lebeda, Aschebrock and Kümmel), all on one structure. The junction's potential comes from a slab of 420 atoms, with about 15 Å or more of each crystal, k-points that span 38 Å or more, a Gaussian smearing of 0.1 eV and no search for lower electronic states. Each crystal's potential comes from a bulk run of its own. The plane waves fade out smoothly around 540 eV in r²SCAN, 510 eV in PBEsol and 570 eV in LAK. The conductance per area, G, is averaged over the electrons' energies at 300 K, with the atoms at rest, and is summed over 42 inequivalent k-points in r²SCAN, on a fixed mesh of 10×8. With G₁ and G₂ the perfect crystals' ballistic conductances, the specific resistance is 1/G − (1/G₁ + 1/G₂)/2, a formula that takes the arriving electrons' directions to be randomised. 1 fΩ m² is 10⁻¹⁵ Ω m². The junction is one boundary of the periodic cell, cut midway to the next on each side, and not relaxed again. The program's second, refined self-consistent run was left out.", "structure_found_by": "The clean boundary is the lowest that r²SCAN relaxed after a search on learned potentials. The learned potential PET-MAD relaxed one O atom in each of 186 of the boundary's holes, which gave 159 unlike sites that lie within 4 Å of its plane and beside a disturbed atom. This series takes that potential's three lowest, and others spread evenly over its ranks. This one was number 82 from the lowest, and r²SCAN relaxed it, with no annealing. The guests repeat with the cell.", "tests": "For three lone O and C atoms at such boundaries in Ru and Cu, finer meshes at the boundary changed the segregation energy by at most 0.025 eV (2.5%). A finer sum over k-points, with 15 Å of each crystal in place of 11, changed the added resistance by at most 3% of itself. Thicker grains weren't tested with a guest. Without one, grains about 1.7 times as thick changed the resistance by 7% in MoSi2, by 4% in Cu and by under 2% in seven other conductors. On 15 ordered grain boundaries in 11 conductors, 25 Å of each crystal in the slab changed the resistance by at most 0.5%. As a second code, SIESTA with TBtrans repeated 21 of our smaller general boundaries and faults in PBEsol, on the same structures and by the same formula. Of those, 9 had guests, and all were drawn at random. Our DFT code's whole resistance differed from SIESTA's by a median 0.9%, and by at most 19%.", "lab_check": "We found no usable measurement of what a known amount of an impurity adds to a boundary's resistance. On elemental metals' clean boundaries this method missed its lab check, as in earlier studies, since real polycrystals resisted up to several times as much. These energies haven't been compared with measurements.", "geometry": {"chosen": "At random, from the boundaries with unlike planes on the two sides that fit a small periodic cell, are turned by over 15° and lie over 10° from a symmetric one. It stands for a general boundary, but isn't a draw from a real film's.", "lower grain": {"plane": "(8 -9 1 12)", "along_x": "[-2 -5 7 -3]"}, "upper grain": {"plane": "(3 2 -5 -18)", "along_x": "[-5 -2 7 -3]"}, "disorientation_deg": 64, "that_smallest_equivalent_rotation's_axis_from_the_boundary's_normal_deg": 71, "largest_strain_of_either_grain_in_the_plane_percent": 0.09, "r²SCAN_lattice_constants_A": [2.704, 2.704, 4.262]}, "guests_per_nm2": 0.8, "segregation_energy_eV": {"r²SCAN": -1.1, "PBEsol": -1.13, "RPBE": -1.0}, "resistance": {"r²SCAN": {"specific_resistance_fOhm_m2": 0.716, "conductance_per_fOhm_m2": 0.7719, "perfect_crystal's_ballistic_conductance_per_fOhm_m2": {"lower grain": 1.69, "upper grain": 1.76}, "percent_of_channels_reflected": {"lower grain": 54.4, "upper grain": 56.2}, "percent_that_must_reflect_for_want_of_a_channel_at_the_same_wavevector_of_this_cell": {"lower grain": 2.0, "upper grain": 6.0}, "change_in_the_resistance_on_every_other_k_point_percent": 0.0}, "PBEsol": {"specific_resistance_fOhm_m2": 0.716, "conductance_per_fOhm_m2": 0.7704, "perfect_crystal's_ballistic_conductance_per_fOhm_m2": {"lower grain": 1.68, "upper grain": 1.75}, "percent_of_channels_reflected": {"lower grain": 54.2, "upper grain": 56.0}, "percent_that_must_reflect_for_want_of_a_channel_at_the_same_wavevector_of_this_cell": {"lower grain": 2.0, "upper grain": 6.0}, "change_in_the_resistance_on_every_other_k_point_percent": 0.1}, "LAK": {"specific_resistance_fOhm_m2": 0.724, "conductance_per_fOhm_m2": 0.7687, "perfect_crystal's_ballistic_conductance_per_fOhm_m2": {"lower grain": 1.7, "upper grain": 1.77}, "percent_of_channels_reflected": {"lower grain": 54.7, "upper grain": 56.6}, "percent_that_must_reflect_for_want_of_a_channel_at_the_same_wavevector_of_this_cell": {"lower grain": 2.0, "upper grain": 6.0}, "change_in_the_resistance_on_every_other_k_point_percent": -0.2}}, "its_range_across_methods_as_percent_of_their_mean": 1.1, "resistivity_that_one_such_boundary_across_a_line_every_10_nm_would_add_uOhm_cm": {"r²SCAN": 7.16, "PBEsol": 7.16, "LAK": 7.24}, "the_clean_boundary": {"r²SCAN_energy_J_m2": 2.11, "specific_resistance_fOhm_m2": {"r²SCAN": 0.692, "PBEsol": 0.692, "LAK": 0.699}}, "added_resistance": {"fOhm_m2": {"r²SCAN": 0.025, "PBEsol": 0.024, "LAK": 0.025}, "as_percent_of_the_clean": {"r²SCAN": 3.5, "PBEsol": 3.5, "LAK": 3.6}, "agreement": "Every method has the resistance rise.", "fOhm_m2_on_every_other_k_point": {"r²SCAN": 0.023, "PBEsol": 0.023, "LAK": 0.023}}, "the_boundary": {"about": "In r²SCAN, against the perfect crystal with as many atoms. An atom is disturbed if its dozen or so nearest neighbours lie, as a root mean square, over 0.26 Å from their places on either side. Those counts, the distances and the holes are of the host's atoms alone. A guest's neighbours reach to 1.25 times its shortest bond to another element, allowing for the atoms' sizes.", "guests": [{"height_over_the_boundary's_plane_A": 0.3, "neighbours_A": [["Ru", 1.98], ["Ru", 1.99], ["Ru", 2.01], ["Ru", 2.14], ["Ru", 2.3]], "Voronoi_volume_A3": 10.6, "Bader_charge_e": -1.01}], "the_guest_in_the_bulk": {"sort": "an added atom", "neighbours_A": [["Ru", 1.88], ["Ru", 1.91], ["Ru", 1.91], ["Ru", 1.91]], "Voronoi_volume_A3": 9.9, "Bader_charge_e": -0.98}, "farthest_that_a_host_atom_moved_A": 0.57, "with_the_guests": {"repeat's_area_A2": 124.5, "excess_volume_A3_per_A2": 0.35, "disturbed_atoms_per_nm2": 36.2, "thickness_of_their_layer_A": 5.8, "change_in_pairs_within_3.24_A_per_nm2": {"Ru–Ru": -20.1}, "shortest_distances_A": {"Ru–Ru": {"here": 2.36, "in_the_bulk": 2.64}}, "roomiest_hole's_distance_to_its_atoms_A": {"here": 2.24, "in_the_bulk": 1.89}}, "clean": {"repeat's_area_A2": 124.5, "excess_volume_A3_per_A2": 0.28, "disturbed_atoms_per_nm2": 32.9, "thickness_of_their_layer_A": 5.3, "change_in_pairs_within_3.24_A_per_nm2": {"Ru–Ru": -15.3}, "shortest_distances_A": {"Ru–Ru": {"here": 2.32, "in_the_bulk": 2.64}}, "roomiest_hole's_distance_to_its_atoms_A": {"here": 2.22, "in_the_bulk": 1.89}}}, "structure": {"repeat_in_the_plane_A": [[10.6408, 0.0, 0.0], [1.3638, 11.6981, 0.0]], "lower_crystal": {"fills_the_heights_below_A": 0.0, "vectors_A": [[-10.6408, 0.0, 0.0], [-1.3638, -11.6981, 0.0], [2.4041, -1.2175, 0.2169]], "atoms_A": [["Ru", 1.792, 7.584, -2.567], ["Ru", 1.282, 7.027, -0.036]]}, "atoms_between_A": [["Ru", 10.721, 4.662, 0.036], ["Ru", 3.685, 5.82, 0.176], ["Ru", 2.489, 3.451, 0.225], ["Ru", 6.094, 4.587, 0.385], ["Ru", 4.89, 2.23, 0.465], ["Ru", 8.488, 3.369, 0.616], ["Ru", 7.288, 1.014, 0.695], ["Ru", 10.878, 2.147, 0.826], ["Ru", 11.054, 11.498, 0.894], ["Ru", 2.672, 0.933, 1.062], ["Ru", 2.843, 10.293, 1.142], ["Ru", 6.421, 11.42, 1.28], ["Ru", 5.231, 9.067, 1.343], ["Ru", 8.84, 10.202, 1.482], ["Ru", 7.626, 7.855, 1.579], ["Ru", 11.237, 9.007, 1.687], ["Ru", 10.033, 6.631, 1.776], ["Ru", 3.011, 7.776, 1.9], ["Ru", 1.808, 5.431, 1.971], ["Ru", 5.403, 6.552, 2.145], ["Ru", 4.212, 4.187, 2.146], ["Ru", 7.784, 5.327, 2.335], ["Ru", 6.602, 2.956, 2.436], ["Ru", 10.217, 4.118, 2.543], ["Ru", 9.01, 1.735, 2.641], ["Ru", 1.977, 2.909, 2.737], ["Ru", 0.772, 0.543, 2.832], ["Ru", 4.415, 1.665, 3.039], ["Ru", 4.557, 11.025, 3.121], ["Ru", 6.777, 0.457, 3.306], ["Ru", 6.952, 9.804, 3.314], ["Ru", 10.556, 10.883, 3.446], ["Ru", 9.344, 8.575, 3.504], ["Ru", 1.135, 7.42, 3.658], ["Ru", 2.331, 9.739, 3.764], ["Ru", 4.707, 8.516, 3.875], ["Ru", 3.512, 6.193, 3.964], ["Ru", 7.131, 7.245, 4.119], ["Ru", 5.934, 4.908, 4.174], ["Ru", 9.475, 6.125, 4.277], ["Ru", 8.334, 3.708, 4.31], ["Ru", 1.308, 4.899, 4.48], ["Ru", 10.755, 2.567, 4.534], ["Ru", 3.641, 3.71, 4.583], ["Ru", 2.466, 1.273, 4.715], ["Ru", 6.161, 2.391, 5.03], ["Ru", 8.565, 1.069, 5.129], ["Ru", 4.879, 0.1, 5.206], ["Ru", 8.659, 10.488, 5.315], ["Ru", 0.255, 0.059, 5.367], ["Ru", 11.05, 9.386, 5.6], ["Ru", 6.394, 9.195, 5.723], ["Ru", 4.011, 10.402, 5.725], ["Ru", 2.911, 8.072, 5.798], ["Ru", 5.242, 6.872, 5.854], ["Ru", 11.252, 6.912, 6.042], ["Ru", 8.934, 7.976, 6.055], ["Ru", 9.998, 4.598, 6.152], ["Ru", 7.348, 5.231, 6.314], ["Ru", 4.084, 2.39, 6.54], ["Ru", 3.156, 5.477, 6.572], ["Ru", 1.773, 3.362, 6.581], ["Ru", 8.34, 2.801, 6.8], ["Ru", 2.135, 0.738, 7.12], ["Ru", 6.758, 0.482, 7.179], ["O", 10.605, 2.841, 7.215], ["Ru", 1.887, 10.308, 7.553], ["Ru", 7.03, 7.507, 7.593], ["Ru", 6.13, 3.098, 7.676], ["Ru", 6.441, 10.211, 7.906], ["Ru", 10.358, 1.009, 7.921], ["Ru", 0.92, 5.676, 8.03], ["Ru", 4.468, 8.188, 8.065], ["Ru", 5.415, 5.586, 8.133], ["Ru", 10.684, 8.396, 8.155], ["Ru", 4.444, 0.906, 8.428], ["Ru", 10.067, 10.882, 8.568], ["Ru", 9.696, 3.928, 8.636], ["Ru", 3.6, 3.623, 8.733], ["Ru", 9.063, 6.356, 8.778], ["Ru", 4.075, 10.643, 8.918], ["Ru", 7.945, 1.835, 9.138], ["Ru", 3.104, 6.188, 9.146], ["Ru", 8.348, 8.968, 9.275], ["Ru", 1.944, 1.61, 9.454], ["Ru", 7.33, 4.419, 9.558], ["Ru", 2.333, 8.687, 9.587], ["Ru", 7.699, 11.52, 9.726], ["Ru", 1.316, 4.086, 9.937], ["Ru", 1.6, 11.288, 9.99], ["Ru", 6.583, 6.967, 10.014], ["Ru", 5.562, 2.444, 10.184], ["Ru", 11.223, 6.771, 10.27], ["Ru", 5.922, 9.52, 10.382], ["Ru", 10.22, 2.152, 10.49], ["Ru", 4.863, 4.993, 10.62], ["Ru", 10.554, 9.311, 10.639], ["Ru", 3.841, 0.411, 10.847], ["Ru", 9.497, 4.795, 10.95], ["Ru", 4.22, 7.586, 11.01], ["Ru", 8.503, 0.17, 11.096], ["Ru", 3.189, 2.992, 11.269], ["Ru", 8.832, 7.337, 11.298], ["Ru", 3.504, 10.131, 11.438], ["Ru", 7.79, 2.781, 11.563], ["Ru", 2.477, 5.591, 11.695], ["Ru", 8.137, 9.899, 11.745], ["Ru", 1.449, 1.0, 11.925], ["Ru", 7.107, 5.343, 11.999], ["Ru", 1.786, 8.166, 12.112], ["Ru", 6.083, 0.786, 12.177], ["Ru", 0.746, 3.592, 12.38], ["Ru", 6.415, 7.935, 12.421], ["Ru", 11.745, 10.724, 12.552], ["Ru", 5.397, 3.366, 12.648], ["Ru", 10.715, 6.189, 12.789], ["Ru", 5.733, 10.489, 12.834], ["Ru", 9.678, 1.602, 12.991], ["Ru", 4.698, 5.954, 13.069], ["Ru", 10.028, 8.75, 13.197], ["Ru", 3.68, 1.375, 13.299], ["Ru", 8.996, 4.188, 13.454], ["Ru", 4.018, 8.511, 13.502], ["Ru", 9.327, 11.321, 13.629], ["Ru", 2.992, 3.96, 13.726], ["Ru", 8.309, 6.77, 13.869], ["Ru", 3.329, 11.088, 13.931], ["Ru", 7.28, 2.198, 14.086], ["Ru", 2.303, 6.543, 14.156], ["Ru", 7.622, 9.344, 14.289], ["Ru", 1.275, 1.968, 14.371], ["Ru", 6.585, 4.789, 14.518], ["Ru", 1.609, 9.112, 14.577], ["Ru", 5.568, 0.214, 14.723], ["Ru", 0.588, 4.559, 14.815], ["Ru", 5.901, 7.36, 14.946], ["Ru", 11.561, 11.68, 15.015], ["Ru", 4.875, 2.798, 15.162], ["Ru", 10.536, 7.136, 15.24], ["Ru", 5.216, 9.932, 15.38], ["Ru", 9.51, 2.566, 15.452], ["Ru", 4.185, 5.377, 15.608], ["Ru", 9.848, 9.701, 15.667], ["Ru", 3.159, 0.807, 15.809]], "upper_crystal": {"fills_the_heights_above_A": 15.849, "vectors_A": [[-10.6408, 0.0, 0.0], [-1.3638, -11.6981, 0.0], [-1.0267, -4.5604, 0.2167]], "atoms_A": [["Ru", 3.159, 0.815, 15.813], ["Ru", 1.964, -0.605, 13.935]]}}, "run_times": ["relaxations of the guest in the boundary's holes, on the learned potential PET-MAD (288 atoms): 1,490 s on 32 vCPUs (AMD EPYC).", "r²SCAN relaxation of the boundary with its guest, in our DFT code (288 atoms): 36 s on one H200.", "r²SCAN single points of the grains' perfect crystals, in our DFT code, 2 runs (2 atoms): 10 to 17 s each on one H200.", "r²SCAN relaxation of the clean boundary, in our DFT code (286 atoms): 11 s on one H200.", "relaxations of the guest in the perfect crystal's holes, on the learned potential PET-MAD (145 atoms): 95 s on 16 vCPUs (Intel Xeon).", "r²SCAN relaxation of the guest in the perfect crystal, in our DFT code, 3 runs (144 to 145 atoms): 184 to 344 s each on 16 vCPUs (AMD EPYC).", "r²SCAN single point of the perfect supercell, in our DFT code (144 atoms): 56 s on 16 vCPUs (AMD EPYC).", "r²SCAN single point of the guest in the perfect crystal, in our DFT code (145 atoms): 90 s on one H200.", "r²SCAN single point of the perfect supercell, in our DFT code (144 atoms): 72 s on one H200.", "PBEsol relaxation of the bulk, in our DFT code (2 atoms): 8 s on 16 vCPUs (AMD EPYC).", "PBEsol single point of the guest in the perfect crystal, in our DFT code (145 atoms): 56 s on one H200.", "PBEsol single point of the perfect supercell, in our DFT code (144 atoms): 40 s on one H200.", "RPBE relaxation of the bulk, in our DFT code (2 atoms): 9 s on 16 vCPUs (AMD EPYC).", "RPBE single point of the guest in the perfect crystal, in our DFT code (145 atoms): 57 s on one H200.", "RPBE single point of the perfect supercell, in our DFT code (144 atoms): 44 s on one H200.", "r²SCAN single point of the bicrystal with its guests, in our DFT code (288 atoms): 125 s on one H200.", "PBEsol single point of the bicrystal with its guests, in our DFT code (288 atoms): 69 s on one H200.", "PBEsol single points of the grains' perfect crystals, in our DFT code (2 atoms): 16 s on one H200.", "RPBE single point of the bicrystal with its guests, in our DFT code (288 atoms): 60 s on one H200.", "RPBE single points of the grains' perfect crystals, in our DFT code (2 atoms): 11 s on one H200.", "r²SCAN single point of the bicrystal, in our DFT code (286 atoms): 116 s on one H200.", "PBEsol single point of the bicrystal, in our DFT code (286 atoms): 81 s on one H200.", "RPBE single point of the bicrystal, in our DFT code (286 atoms): 64 s on one H200.", "r²SCAN transmission in our DFT code, 2 runs (419 to 420 atoms): 431 to 437 s each on one H200.", "PBEsol transmission in our DFT code, 2 runs (419 to 420 atoms): 388 to 400 s each on one H200.", "LAK transmission in our DFT code, 2 runs (419 to 420 atoms): 474 to 487 s each on one H200.", "r²SCAN relaxation of the boundary with its guests taken out again, in our DFT code (286 atoms): 25 s on one H200."]}